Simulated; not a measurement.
{"formula": "Nb3Ni2Pt3", "space_group": "Immm", "property": "orbital make-up of the electronic states", "method": {"name": "r²SCAN, with Löwdin's projections of the states", "program": "our DFT code", "known_error": "In our tests on 61 crystals, our DFT code and VASP agreed within 0.05 eV on a centre and 1 point on a share nine times in ten, but another choice of orbitals often changes a share by 10 to 60% of itself, and typically moves a centre by 0.1 eV, or by 0.3 for an early metal's d and 0.7 for a metal's p."}, "notes": ["Our DFT code projects the states on free atoms' orbitals, made orthogonal by Löwdin's method, and our own script averages over energy, so counts and shares are approximate.", "A shell's centre is the mean energy of the middle 80% of its filled states, over all its element's atoms, and its marks are the means around their 10% and 90% points. Its count includes its share of the bonds, so a formally empty shell has one too.", "Energies are from the Fermi level, and states are counted down to −12 eV, or −17 for Nb 4d. A shell may have gaps between its marks, so its centre is a mean and needn't be a level. Weight in a distant band can pull a mark far out, and the centre too.", "Densities of states are of both spins, and are converged to about 5%, except beside narrow peaks and in dips. Those at the Fermi level are averaged over about 0.1 eV, so beside a steep edge they take in its tail.", "The rest of the states lies in shells that aren't named, such as most elements' outer s, or in no orbital, as between the atoms. Most metals' empty p shells aren't projected on, so their neighbours' counts and shares take in part of that weight.", "These states are calculated without spin–orbit coupling, which would split Pt 5d."], "structure": {"cell": {"a": 3.942, "b": 3.999, "c": 15.035}, "sites": [["Nb", "2a", 0, 0, 0], ["Nb", "4j", 0.5, 0, 0.1381], ["Ni", "4i", 0, 0, 0.2502], ["Pt", "2c", 0.5, 0.5, 0], ["Pt", "4j", 0.5, 0, 0.368]], "relaxed_in": "r²SCAN", "starting_structure": "a calculated one from the Alexandria database"}, "values": {"filled_shells": {"Nb 4d": {"electrons_per_atom": 4.3, "centre_eV": -2.74, "lower_mark_eV": -5.8, "upper_mark_eV": -0.4}, "Ni 3d": {"electrons_per_atom": 8.8, "centre_eV": -2.02, "lower_mark_eV": -3.9, "upper_mark_eV": -0.7}, "Pt 5d": {"electrons_per_atom": 8.8, "centre_eV": -4.1, "lower_mark_eV": -5.8, "upper_mark_eV": -1.6}}, "states_at_the_fermi_level_per_eV_per_atom": 0.86, "mean_states_per_eV_per_atom_in_ranges_from_the_fermi_level": {"−1.5 to 0 eV": 0.99, "−0.3 to 0 eV": 1.04, "0 to 0.3 eV": 0.67, "0 to 1.5 eV": 0.73}, "shares_at_the_fermi_level_percent": {"Nb 4d": 46, "Ni 3d": 26, "Pt 5d": 16, "the rest": 12}, "states_at_the_fermi_level_per_eV_per_atom_of_its_element": {"Nb 4d": 1.05, "Ni 3d": 0.9, "Pt 5d": 0.38}}, "ground_state": {"method": "r²SCAN", "program": "our DFT code", "energy_above_hull_meV_per_atom": 80, "magnetic_order": "none"}, "notes_on_the_results": {"notes": ["Within 1.5 eV of the Fermi level the density of states, per eV and atom and averaged over about 0.1 eV, is highest (1.38) at the lower end of that range. Within 1.5 eV of the Fermi level it is lowest (0.41) at +0.70 eV."]}, "run_times": {"this_property": ["Our DFT code, r²SCAN single point with density of states (8 atoms, 9×9×9 k-mesh, 17×17×17 k-mesh for the density of states): 34 s on 16 vCPUs (AMD EPYC)."]}}